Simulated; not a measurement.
{"formula": "Zr5Co2Ge", "space_group": "I4/mcm", "property": "magnetic ground state among collinear orders", "method": {"name": "r²SCAN", "program": "dft", "known_error": "On metals of V to Ni other than oxides and halides in our tests, it told rightly whether a magnet has a net moment or is an antiferromagnet in 82 of 96, made strong magnets' net moments 14% too large on average, and gave moments to 13 of 22 that have no magnetic order. Its competing phases and elements may have used any of our builds. Put on one zero, their energies agreed within 0.13 meV per atom in nine of ten, but about one magnetic run in fifty ended in another state."}, "notes": ["The moments are spins alone, and a site's is that within a sphere whose radius is about 0.4 of its atom's shortest bond.", "r²SCAN puts the magnetic metals Cr, Fe and Co too low in energy beside many of their compounds, so one that has been made can seem unstable, most of all where that element is among its competing phases.", "Plain r²SCAN's moments in the antiferromagnetic metals that we tested were about right where the measured ones are large, but 1 to 2 μB too high where those are about 2 μB or less. Plain r²SCAN also gives moments, small or large, to many metals that have no magnetic order."], "caution": "Some of these results are doubtful; see the notes after them.", "structure": {"cell": {"a": 6.65, "c": 13.504}, "sites": [["Zr", "4c", 0, 0, 0], ["Zr", "16l", 0.1605, 0.6605, 0.1459], ["Co", "8h", 0.3654, 0.8654, 0], ["Ge", "4a", 0, 0, 0.25]], "relaxed_in": "r²SCAN", "starting_structure": "a calculated one from the Alexandria database"}, "values": {"magnetic_order": "antiferromagnetic", "kind_of_order_is_decided_in_this_method": false, "net_moment_μB_per_formula_unit": 0.0, "site_moments_μB": {"Co": [0.63, -0.63]}, "list_of_orders": [{"order": "the ground state's order (spins opposed in all of the Co–Co pairs at 2.52 Å, half at 3.67 Å and none at 7.06 Å)", "energy_meV_per_magnetic_atom": -2.1}, {"order": "spins opposed in all of the Co–Co pairs at 2.52 Å, half at 3.67 Å and all at 7.06 Å (0.5 μB on Co)", "energy_meV_per_magnetic_atom": -1.3}, {"order": "spins opposed in all of the Co–Co pairs at 2.52 Å and all at 7.06 Å (0.5 μB on only half of the Co)", "energy_meV_per_magnetic_atom": -0.6}, {"order": "no moments", "energy_meV_per_magnetic_atom": 0}]}, "ground_state": {"method": "r²SCAN", "program": "dft", "energy_above_hull_meV_per_atom": 123}, "notes_on_the_results": {"notes": ["By their coarse meshes of k-points, the list's energies can be several meV off.", "The magnetic order is undecided, since the lowest states are too close to rank with confidence. The values are for one of them. Spins are opposed in all of the Co–Co pairs at 2.53 Å and in half at 3.66 Å. The spins form (100) layers 1.5 to 1.8 Å apart, two up and two down. DFT often gives a metal weak moments that the real one lacks, so this one's may not be real.", "This is the lowest state found from 11 collinear starts. The list's distances and energies, per Co, are from rougher runs with fewer k-points, on the structure relaxed from parallel spins. With the two compared states relaxed and with the full k-points, this state lies 1.4 meV per Co below the state without moments."]}}